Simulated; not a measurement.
{"formula": "TaSe2", "space_group": "R3m", "property": "a calculation that gave no result", "of": {"calculation": "the phonons' Boltzmann equation", "settings": {"functional": "r2SCAN", "temperature": 300, "grain": 100}}, "method": {"name": "the phonons' Boltzmann equation, for the crystal as relaxed in r²SCAN+rVV10", "program": "dft"}, "notes": ["The remaining notes are on the crystal's structure and ground state.", "The ground state's two gaps alone don't show whether spin–orbit coupling has inverted the bands.", "The magnetic orders were compared without spin–orbit coupling, which is strong on Ta, and can change which is lowest.", "r²SCAN+rVV10 can choose the wrong magnetic order, or give one to a crystal that really has none."], "caution": "The crystal's structure or ground state is in some doubt; see the notes after the results.", "structure": {"cell": {"a": 3.452, "c": 19.481}, "sites": [["Ta", "3a", 0, 0, 0], ["Se", "3a", 0, 0, 0.2479], ["Se", "3a", 0, 0, 0.419]], "relaxed_in": "r²SCAN+rVV10", "starting_structure": "a calculated one from the Materials Project"}, "ground_state": {"method": "r²SCAN+rVV10", "program": "dft", "energy_above_hull_meV_per_atom": 0, "magnetic_order": "antiferromagnetic"}, "notes_on_the_results": {"notes": ["The conductivity isn't settled, since in 2 of the first 2 pairs of displaced supercells the electrons settled with other magnetic moments than the crystal's at rest.", "The remaining notes are on the crystal's structure and ground state.", "In its magnetic order, a distortion shifts atoms by up to 0.01 Å, which is averaged out in the structure that is given.", "Calculated moments can open a gap as narrow as this crystal's in one that is really a metal, as r²SCAN's do in TaSe₂, though a real gap may also be wider."]}, "run_times": {"this_calculation": ["Drawing of randomly displaced supercells: 1 s on 4 vCPUs (Intel Xeon).", "r²SCAN+rVV10 single point, with its SCF unconverged, 2 runs (60 atoms, 6 k-points, spin-polarised): 16 to 17 min each on 16 vCPUs (Intel Xeon).", "r²SCAN+rVV10 single point, 2 runs (60 atoms, 6 k-points, spin-polarised): 18 to 24 min each on 32 vCPUs (Intel Xeon).", "r²SCAN+rVV10 single point, 2 runs (36 atoms, 12 k-points, spin-polarised): 2.4 to 11 min each on 16 vCPUs (AMD EPYC).", "Together these used 35 vCPU-hours."]}}